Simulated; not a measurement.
{"formula": "HfTe5", "space_group": "Cmcm", "property": "dilute substitutional solute", "of": {"solute": "P"}, "method": {"name": "r²SCAN+rVV10 supercell, relaxed in a fixed cell and corrected for its strain", "program": "dft", "known_error": "In pure non-magnetic metals, plain r²SCAN missed 22 measured heats of solution by 0.13 eV on average and up to 0.5, 32 changes of volume by 0.6 Å³ and up to 3.8, with transition metals' the worst, and 18 bindings with a vacancy by 0.07 eV and up to 0.2, and all three heats at saturation were 0.3 to 0.7 eV too high; no compound was checked."}, "notes": ["One atom of P took the place of one of Te or Hf in a supercell of 60 atoms that repeats every 12.4 Å, and the atoms were relaxed in the fixed cell. Each of four unlike sites was calculated.", "An element's sites are numbered in the order in which the structure lists them.", "The values leave out spin–orbit coupling."], "caution": "Some of these results are doubtful; see the notes after them.", "values": {"replaces": "Te", "site": ["Te", "8f", 0, 0.2891, 0.0657], "heat_of_solution_from_its_element_eV": 0.58, "chemical_potential_of_the_replaced_atom_for_that_heat_from_its_element_eV": -0.03, "heat_of_solution_at_saturation_eV": 0.66, "change_of_volume_Å3_per_solute_atom": -13.5}, "structure": {"cell": {"a": 3.997, "b": 14.731, "c": 13.71}, "sites": [["Hf", "4c", 0, 0.184, 0.25], ["Te", "4c", 0, 0.8335, 0.25], ["Te", "8f", 0, 0.2891, 0.0657], ["Te", "8f", 0, 0.4294, 0.6495]], "relaxed_in": "r²SCAN+rVV10", "starting_structure": "a measured one from the Crystallography Open Database"}, "ground_state": {"method": "r²SCAN+rVV10", "program": "dft", "energy_above_hull_meV_per_atom": 0, "magnetic_order": "none"}, "notes_on_the_results": {"notes": ["Its heat of solution on Te2 is 0.58 eV, counted from black P (space group Cmce; measured enthalpies usually start from red P or else from white P, which lies higher). That is for the growth of the host that favours the solute most, with a chemical potential, counted from the element at 0 K, of −0.03 eV for Te, in equilibrium with solid HfTe₂ from the Materials Project. The heat would be 0.75 eV on Te3, 0.98 eV on Te1 and 1.41 eV on Hf, in the growth that favours each. So those differences needn't be site preferences. The P prefers the site of Te2 to that of Hf by 0.96 eV where the host is grown poorest in Te, and the site of Te2 to that of Hf by 0.80 eV where it is poorest in Hf. At saturation the heat on Te2 is 0.66 eV, with chemical potentials, counted from the elements at 0 K, of −0.05 eV for P and 0.00 eV for Te, in equilibrium with elemental Te and solid HfP₂ from the Materials Project. The higher the heat at saturation, the less dissolves.", "With the P on Te2, relaxing moves the nearest atoms: 4 Te by 0.08 to 0.19 Å inwards; 1 Hf by 0.17 Å inwards. The P ends 0.21 Å off the site, and as nearest neighbours has 5 Te at 2.59 to 3.34 Å and 1 Hf at 2.82 Å. By the cell's stress and the host's bulk modulus, each atom of P would shrink the crystal by 13.5 Å³, or 40% of a mean atom's volume. For the fixed cell's strain, 0.01 eV has been taken off its energy there. This state has no moments, and no run started with one on the solute.", "On Te3 the P would change the volume by −7.0 Å³, and has 1 Te at 2.51 Å and 2 Hf at 2.59 Å. On Te1 it would change the volume by −11.3 Å³, and has 2 Hf at 2.65 Å and 4 Te at 3.08 Å. On Hf it would change the volume by −0.2 Å³, ends 0.76 Å off the site, and has 4 Te at 2.53 to 3.03 Å.", "No site between the atoms was calculated. Each cell was relaxed again after the P had been pushed 0.3 Å off its place, so that no symmetry could hold it. That lowered the cell's energy by 0.61 eV for the lone P on Hf, and the results above are for that form. A lower form may still have been missed. Zero-point motion and the entropy of vibrations are left out.", "Only the neutral solute was calculated. The host's bands only touch or overlap slightly, so the real crystal may have a gap, and a charged solute may then cost less.", "The remaining notes are on the crystal's structure and ground state.", "The ground state's bands, in r²SCAN+rVV10, touch or overlap only slightly, and that functional can close a real gap.", "Spin–orbit coupling takes the ground state's density of states at the Fermi level from 0.04 to 0.01 per eV per atom."]}, "run_times": {"this_property": ["Choice of a supercell: 5 s on 16 vCPUs (Intel Xeon).", "r²SCAN+rVV10 single point (12 atoms, 360 k-points): 38 s on 16 vCPUs (AMD EPYC).", "r²SCAN+rVV10 single point, 7 runs: from 49 s (12 atoms, 360 k-points) to 4.3 min (60 atoms, 72 k-points) on 16 vCPUs (AMD EPYC), summing to 17 min.", "r²SCAN+rVV10 relaxation in a fixed cell, 13 runs (60 atoms, 8 k-points): from 54 s (5 steps) to 3.6 min (11 steps) on 16 vCPUs (AMD EPYC), summing to 22 min.", "Together these used 11 vCPU-hours.", "Its runs, timed or not, include those on the perfect crystal, but not any shared ones behind its elements' energies and its competing phases."]}}